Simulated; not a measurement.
{"step": "PF* → F* + P*", "face": "Pt(111)", "about": "Part of a network of reactions for the thermal atomic layer deposition of Pt on itself. The slab was cut from the crystal at rev-vdW-DF2's lattice (a = 3.954 Å), and is 6.8 Å thick, with its lowest 50% of atoms held. In rev-vdW-DF2's tests of this slab with Cl, CO and an adatom, a finer k-mesh than the energies' moved an energy of adsorption by up to 0.02 eV (1.5%), a wider cell (where the site was the same) by 0.03 eV (1.7%), and more held layers by 0.04 eV (2.7%), where the percentages are of those energies' mean size.", "method": "Plane-wave PAW DFT in our DFT code. rev-vdW-DF2 made the structures and vibrations, from starts that learned potentials proposed, and r²SCAN+rVV10, optB88-vdW and RPBE are single points on those structures. optB88-vdW is close kin to rev-vdW-DF2, so their agreement shows little, and RPBE has no dispersion, so it binds large fragments too weakly. A star marks what is adsorbed. Each fragment is alone in its cell on a clean face, where a film that grows is crowded and rough. Energies are electronic, with no zero-point energy unless they say so. The slab is Pt76, with its lowest 38 atoms held, in a cell of 1.29 nm² by 22.5 Å, with a dipole correction. Its k-mesh is 2×2 shifted for structures and 3×3 shifted for energies, which are extrapolated from a Gaussian smearing of 0.2 eV. Each energy had a search for lower electronic states. rev-vdW-DF2's also tested for a magnet, and the other methods have spin only where it found one. Wavenumbers are with the slab held still, so by the reduced mass the stretch of a bond to one of its atoms is too low, by up to about half where that atom is much the lighter. Reactants and products are each at their lowest found, and apart, from runs that aren't among those timed here. Atoms count as bonded within 1.22 times the sum of their covalent radii plus 0.1 Å, and hollows of different stacking aren't told apart.", "search": "The learned potential PET-MAD began 18 scans and 40 guesses with the bonds half made, and refined the lowest, which it also tried at 24 other places. Another learned potential climbed from 32 copies of the lowest tops. DFT tried 2 of the lowest paths, and a lower one may exist. Moves between sites and conformers are taken to be faster than the step. One calculator jumped between all these structures, which is the likely cause of any warning on its trajectory's energy.", "known_errors": ["Against 15 barriers of small molecules on Ru, Rh, Ir and NiAl, derived from measurements (three are those of functionals that match molecular beams, one of them RPBE), the mean absolute error was 0.41 eV (46% of the mean size) in rev-vdW-DF2, 0.50 (55%) in r²SCAN+rVV10, 0.35 (39%) in optB88-vdW and 0.16 (18%) in RPBE. On average rev-vdW-DF2 put the 7 from the gas 0.56 eV (77%) too low, the 5 splittings on the surface 0.29 eV (31%) too low and the 3 recombinations 0.28 eV (22%) too high. In rev-vdW-DF2, 29 differences between them of over 0.2 eV (0.87 on average) were 58% off, and 86% had the right sign. So rev-vdW-DF2 missed our pass mark (0.2 eV and 25%, with differences under 50% off and 85% right in sign). RPBE met it. Trends between faces are barely tested. No measured case had a halogen, a precursor or a large ligand, or was on Mo or a silicide.", "A random 162 steps were searched again on PET-MAD alone, about three times as hard and from another seed. In rev-vdW-DF2 its top was over 0.1 eV lower (about 14% of a typical barrier) in 24, and that much higher in 11. Only 10 of the lower ones were converged saddles that lead to the products, and those were at most 0.5 eV lower.", "As a test of the program alone, VASP made r²SCAN+rVV10 single points on the same structures for 1099 steps of smaller fragments without spin. Its barriers differed from our DFT code's by a mean 0.004 eV (0.6% of their mean size), and by at most 0.03."], "outcome": "The top is a saddle that was converged on DFT's forces, with a negative curvature along its mode. DFT relaxations from its two sides gave the structures before and after it. Those could stop at 0.05 eV/Å, so either may be a shelf and no true minimum.", "top_above_the_reactants_eV": {"rev-vdW-DF2": 1.34, "r²SCAN+rVV10": 1.58, "optB88-vdW": 1.27, "RPBE": 1.41, "range": "0.31 eV, 22% of their mean size (0.31 eV without RPBE)"}, "reaction_energy_eV": {"rev-vdW-DF2": 1.18, "r²SCAN+rVV10": 1.29, "optB88-vdW": 1.11, "RPBE": 1.18, "range": "0.18 eV, 15% of their mean size (0.18 eV without RPBE)", "signs": "agree"}, "rates": {"about": "By transition-state theory, at kT/h over the highest in free energy of the top and the two sides, with no tunnelling, diffusion or count of equivalent paths. Where two fragments meet, a constant is per site, and is to be multiplied by both coverages. The adsorbate's atoms vibrate harmonically on a rigid slab, with imaginary modes and those under 50 cm⁻¹ raised to that, which understates the entropy of what is loosely bound.", "°C": [200, 300, 400], "forward": {"rev-vdW-DF2_zero_point_change_to_the_top_eV": -0.05, "rev-vdW-DF2_prefactor_over_the_top_at_300_°C_per_s": "8.2e+12", "log10_rate_constant_per_s": {"rev-vdW-DF2": [-0.9, 1.6, 3.3], "r²SCAN+rVV10": [-3.4, -0.5, 1.5], "optB88-vdW": [-0.1, 2.2, 3.8], "RPBE": [-1.6, 1.0, 2.8], "range": [3.3, 2.7, 2.3], "range_without_RPBE": [3.3, 2.7, 2.3]}}, "backward": {"rev-vdW-DF2_zero_point_change_to_the_top_eV": -0.02, "rev-vdW-DF2_prefactor_over_the_top_at_300_°C_per_s": "3.1e+12", "log10_rate_constant_per_s": {"rev-vdW-DF2": [10.9, 11.2, 11.4], "r²SCAN+rVV10": [9.6, 10.1, 10.5], "optB88-vdW": [11.0, 11.3, 11.5], "RPBE": [10.2, 10.6, 10.9], "range": [1.4, 1.2, 1.0], "range_without_RPBE": [1.4, 1.2, 1.0]}}}, "in_rev-vdW-DF2": {"apart": {"PF*": "P to 3 Pt", "F*": "F to 1 Pt", "P*": "P to 3 Pt"}, "along_the_path": {"before": {"eV_against_the_top_on_the_structures_mesh": -1.2, "parting_F1–P2_Å": 1.58, "bonded": "P to 3 Pt"}, "top": {"eV_against_the_top_on_the_structures_mesh": 0.0, "parting_F1–P2_Å": 2.21, "bonded": "F to 1 Pt; P to 3 Pt"}, "after": {"eV_against_the_top_on_the_structures_mesh": -0.15, "parting_F1–P2_Å": 3.25, "bonded": "F to 1 Pt; P to 3 Pt"}}, "at_the_top": {"bonds_to_the_slab_Å": {"F1–Pt(s)": [2.14], "P2–Pt(s)": [2.24, 2.24, 2.44]}, "own_bonds_Å": {"F1–P2": 2.21}, "bader_charge_e": 0.06, "bader_charges_e": {"F1": -0.59, "P2": 0.66}, "work_function_eV": {"clean": 5.95, "with_it": 6.03}, "d_band_centre_of_the_bonded_atoms_when_clean_eV": -2.18, "largest_move_of_a_slab_atom_Å": 0.18, "wavenumbers_cm-1": "182i 133 140 288 328 367", "structure_Å": "F1 0.00 0.00 2.08; P2 1.29 -1.73 1.63; Pt(s) -0.46 0.61 0.08; Pt(s) -0.18 -2.29 0.03; Pt(s) 2.46 -3.31 0.17; Pt(s) 2.24 -0.48 0.03"}}, "run_times": ["a search for a fragment's poses with the learned potential PET-MAD (78 atoms): 227 s on 16 vCPUs (Intel Xeon).", "a search for a step's saddles with the learned potential PET-MAD (78 atoms): 803 s on 16 vCPUs (AMD EPYC).", "rev-vdW-DF2 search for a saddle and its ends in our DFT code, with the learned potential PET-MAD choosing the steps (78 atoms): 873 s on 16 vCPUs (AMD EPYC).", "rev-vdW-DF2 relaxation of a slab in our DFT code (76 atoms): 85 s on 16 vCPUs (Intel Xeon).", "rev-vdW-DF2 single point on a slab in our DFT code, with a search for lower electronic states, 3 runs (76 to 78 atoms): 46 to 482 s each on 16 vCPUs (AMD EPYC, Intel Xeon).", "r²SCAN+rVV10 single point on a slab in our DFT code, with a search for lower electronic states, 2 runs (76 to 78 atoms): 208 to 372 s each on 16 vCPUs (AMD EPYC, Intel Xeon).", "optB88-vdW single point on a slab in our DFT code, with a search for lower electronic states, 2 runs (76 to 78 atoms): 71 to 145 s each on 16 vCPUs (AMD EPYC, Intel Xeon).", "RPBE single point on a slab in our DFT code, with a search for lower electronic states, 2 runs (76 to 78 atoms): 78 to 93 s each on 16 vCPUs (AMD EPYC, Intel Xeon).", "searches for saddles and their ends with a learned potential, and not DFT (78 atoms): 13 s on one shared H100.", "rev-vdW-DF2 force constants of an adsorbate by finite differences in our DFT code (78 atoms): 460 s on 16 vCPUs (Intel Xeon)."]}